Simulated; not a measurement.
{"formula": "Zr2Se", "space_group": "Pnnm", "property": "optical response and colour of a metal", "method": {"name": "r²SCAN", "program": "dft", "known_error": "In our tests on 21 metals, its reflectance near 633 nm missed the measured one by 4 percentage points in the median, but by 19 to 28 in copper, TiN and AuAl₂, and in an earlier test by 38 in VN."}, "notes": ["The spectrum is that of independent particles, without local fields or spin–orbit coupling. The free electrons' damping isn't calculated, but taken as 0.1 eV. The transitions between bands are smeared by 0.1 eV, and their lifetimes, which would smooth peaks and dips, are left out.", "A reflectance is a flat surface's at normal incidence, and the colour is that of its mirror reflection in daylight. They and ε are means over polarisations. The film is free-standing and has that mean ε, and the sunlight is AM1.5G. The sphere is far smaller than the wavelength, and a value for a range is a mean over photon energy.", "The lowest plasmon is taken as the first energy at which ε₁ rises through zero with an ε₂ under 2, or under 5 if that zero is sharp. The strongest peak of energy loss can lie far higher. Over 8 eV ε₁ often grazes zero, so the plasmon can be many eV wide, and another zero could have counted. Its energy hasn't been tested against measurement."], "caution": "The crystal's structure or ground state is in some doubt; see the notes after the results.", "values": {"unscreened_plasma_energy_of_free_electrons_eV": 2.17, "least_unscreened_plasma_energy_over_polarisations_eV": 1.59, "polarisation_of_plasmon_and_onset": "along c", "lowest_plasmon_eV": 19.38, "interband_onset_eV": null, "reflectance_percent": {"450 nm": 49, "550 nm": 52, "633 nm": 53, "650 nm": 54}, "permittivity_at_633_nm": {"ε1": 1.7, "ε2": 21}, "interband_ε2": {"0.5 eV": 60, "0.75 eV": 42, "1 eV": 32, "1.25 eV": 28, "1.5 eV": 26, "2 eV": 21, "3 eV": 14, "5 eV": 8.0}, "colour_CIELAB": {"L*": 77, "a*": 0, "b*": 3, "C*": 3}, "sunlight_absorbed_by_an_opaque_piece_percent": 45, "daylight_through_a_10_nm_film_percent": 24, "width_of_hyperbolic_range_eV": 0.0, "absorption_of_a_small_sphere_in_water_um2_per_um3": {"400 to 700 nm": 15, "700 to 1350 nm": 4.9}, "mean_interband_ε2_from_800_to_2500_nm": 35}, "structure": {"cell": {"a": 12.695, "b": 15.857, "c": 3.624}, "sites": [["Zr", "4g", 0.0322, 0.1105, 0], ["Zr", "4g", 0.0843, 0.5805, 0], ["Zr", "4g", 0.3002, 0.7038, 0], ["Zr", "4g", 0.3509, 0.4767, 0], ["Zr", "4g", 0.378, 0.9236, 0], ["Zr", "4g", 0.4213, 0.247, 0], ["Se", "4g", 0.078, 0.293, 0], ["Se", "4g", 0.1833, 0.8491, 0], ["Se", "4g", 0.2534, 0.0801, 0]], "relaxed_in": "r²SCAN", "starting_structure": "a measured one from the Crystallography Open Database"}, "ground_state": {"method": "r²SCAN", "program": "dft", "energy_above_hull_meV_per_atom": 0, "magnetic_order": "none"}, "notes_on_the_results": {"notes": ["The free electrons' plasma energy is 2.17 eV (1.9 along a, 1.6 along b and 2.8 along c). The plasmon is given for light polarised along c, where the crystal conducts best. That polarisation's ε₁ first rises through zero at 1.19 eV, but with an ε₂ of 30 that is too damped to count as a plasmon. The lowest zero that is sharp, or has little loss, is the plasmon at 19.38 eV.", "For light polarised along c, the ε₂ of the transitions between bands is already over 1 at 0.3 eV, the lowest energy that is looked at, so no onset is given. A clear window, in which it stays under 1 just above the plasmon, is looked for only where the plasmon lies under 5 eV.", "At 633 nm, by axis, ε is 3.1 + 19i along a, 2.2 + 24i along b and −0.23 + 20i along c. Depending on the polarisation, it reflects 50% along a, 55% along b and 54% along c, a contrast of 6 points by the unrounded values.", "The absorption of a small sphere of it in water has no strong, clear peak between 0.5 and 5 eV, but rises to 58 μm² per μm³ by 5 eV. The sphere's plasmon needs ε₁ near −3.5 and a small ε₂.", "From 3.61 eV to 7.50 eV, ε₁ is negative for one polarisation and positive for another, and that is the widest of several such stretches. But to count as hyperbolic it has to be larger in size than ε₂ in both, and no such range is 0.05 eV wide. Within that stretch it comes nearest at 4.52 eV, where ε is −0.73 + 8.5i along a, −1.8 + 9.4i along b and 1.7 + 8.3i along c.", "The remaining notes are on the crystal's structure and ground state.", "Learned potentials relaxed some other structures of this formula and put them higher, and DFT didn't calculate them, so one may still be lower."]}, "run_times": {"this_property": ["r²SCAN single point with independent-particle optics (36 atoms, 108 k-points, 328 empty bands): 1.8 h on 16 vCPUs (AMD EPYC)."]}}